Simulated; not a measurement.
{"formula": "Ta2WCu", "space_group": "P4/mmm", "property": "plasma frequency and Fermi velocity", "method": {"name": "r²SCAN", "program": "The DFT code and BoltzTraP2 26.3.1", "known_error": "In our tests on 28 metals, its plasma frequencies missed the measured ones by 13% in the median and were mostly too high, most of all in the magnets Fe and FeSn, at 1.7 and 2.6 times the measured."}, "notes": ["BoltzTraP2 interpolated the bands from 720 irreducible k-points. The sums over the Fermi surface are at 300 K, without spin–orbit coupling. The plasma frequency is Drude's, unscreened. All electrons are taken to have one mean free path λ, which isn't calculated. Correlations that make electrons heavier are left out."], "structure": {"cell": {"a": 3.254, "c": 6.019}, "sites": [["Ta", "2g", 0, 0, 0.2529], ["W", "1c", 0.5, 0.5, 0], ["Cu", "1d", 0.5, 0.5, 0.5]], "relaxed_in": "r²SCAN", "starting_structure": "a calculated one from the Alexandria database"}, "values": {"plasma_frequency_eV": 4.67, "rms_fermi_velocity_1e5_m_per_s": 3.74, "resistivity_times_mean_free_path_1e-16_ohm_m2": 9.72, "lowest_plasma_frequency_eV": 4.4, "highest_plasma_frequency_eV": 5.17, "resistivity_times_mean_free_path_along_best_axis_1e-16_ohm_m2": 8.55, "resistivity_times_mean_free_path_along_worst_axis_1e-16_ohm_m2": 10.4}, "ground_state": {"method": "r²SCAN", "program": "dft", "energy_above_hull_meV_per_atom": 94, "magnetic_order": "none"}, "notes_on_the_results": {"notes": ["The plasma frequency is 4.40 eV in the ab plane and 5.17 along c, with a root mean square of 4.67. On their own k-mesh, these sums have 0.95 states per eV and atom at the Fermi level.", "The resistivity times λ is 10.4 × 10⁻¹⁶ Ω m² in the ab plane and 8.55 along c, with a harmonic mean of 9.72."]}, "run_times": {"this_property": ["r²SCAN single point with band energies, 5 runs (4 atoms, 720 k-points): from 11 s (bands at 126 k-points) to 15 s (bands at 720 k-points) on 4 vCPUs (AMD EPYC), summing to 64 s.", "BoltzTraP2, band interpolation and Boltzmann transport, 3 runs (4 atoms, 6 bands): from 7 s (288 irreducible k-points) to 12 s (720 irreducible k-points) on 4 vCPUs (AMD EPYC), summing to 29 s.", "Together these used 6.2 vCPU-minutes."]}}